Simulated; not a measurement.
{"formula": "Ta3Be2", "space_group": "P4/mbm", "property": "plasma frequency and Fermi velocity", "method": {"name": "r²SCAN", "program": "The DFT code and BoltzTraP2 26.3.1", "known_error": "In our tests on 28 metals, its plasma frequencies missed the measured ones by 13% in the median and were mostly too high, most of all in the magnets Fe and FeSn, at 1.7 and 2.6 times the measured."}, "notes": ["BoltzTraP2 interpolated the bands from 360 irreducible k-points. The sums over the Fermi surface are at 300 K, without spin–orbit coupling. The plasma frequency is Drude's, unscreened. All electrons are taken to have one mean free path λ, which isn't calculated. Correlations that make electrons heavier are left out."], "values": {"plasma_frequency_eV": 4.78, "rms_fermi_velocity_1e5_m_per_s": 4.19, "resistivity_times_mean_free_path_1e-16_ohm_m2": 9.56, "lowest_plasma_frequency_eV": 4.2, "highest_plasma_frequency_eV": 5.78, "resistivity_times_mean_free_path_along_best_axis_1e-16_ohm_m2": 6.91, "resistivity_times_mean_free_path_along_worst_axis_1e-16_ohm_m2": 11.8}, "structure": {"cell": {"a": 6.494, "c": 3.337}, "sites": [["Ta", "2a", 0, 0, 0], ["Ta", "4h", 0.179, 0.679, 0.5], ["Be", "4g", 0.3859, 0.8859, 0]], "relaxed_in": "r²SCAN", "starting_structure": "a calculated one from the Materials Project"}, "ground_state": {"method": "r²SCAN", "program": "dft", "energy_above_hull_meV_per_atom": 0, "magnetic_order": "none"}, "notes_on_the_results": {"notes": ["The plasma frequency is 4.20 eV in the ab plane and 5.78 along c, with a root mean square of 4.78. On their own k-mesh, these sums have 0.70 states per eV and atom at the Fermi level.", "The resistivity times λ is 11.8 × 10⁻¹⁶ Ω m² in the ab plane and 6.91 along c, with a harmonic mean of 9.56."]}, "run_times": {"this_property": ["r²SCAN single point with band energies (10 atoms, 300 k-points, bands at 64 k-points): 10 s on 4 vCPUs (AMD EPYC).", "r²SCAN single point with band energies, 4 runs (10 atoms, 300 k-points): from 5 s (bands at 320 k-points) to 10 s (bands at 360 k-points) on 16 vCPUs (AMD EPYC), summing to 31 s.", "BoltzTraP2, band interpolation and Boltzmann transport, 3 runs (10 atoms, 12 bands): from 3 s (150 irreducible k-points) to 5 s (360 irreducible k-points) on 4 vCPUs (AMD EPYC), summing to 12 s.", "Together these used 9.7 vCPU-minutes."]}}